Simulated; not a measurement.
{"material": "amorphous Al₂₉Hf₂₈La₂₇Y₁₆ oxide", "family": "amorphous high-κ oxides", "design": {"base": "Hf", "second": "La", "second_percent": 27, "third": "Al", "third_percent": 29, "fourth": "Y", "fourth_percent": 16, "nitrogen": 0}, "nominal_atomic_percent": {"Al": 10.98, "Hf": 10.61, "La": 10.23, "O": 62.12, "Y": 6.06}, "method": "One cell of this glass, which learned potentials quenched from the melt and DFT then relaxed. One cell's values scatter about the glass's. Springs kept the hot anions from pairing. So fast a quench leaves more disorder than a real glass has, and the composition may really crystallise or unmix. VASP then calculated the cells in r²SCAN+rVV10 at one k-point, without spin. A cell counts as relaxed if no force is over 0.15 eV/Å. A learned potential proposes how the ions follow a strain or a field, and directions in which it slides are pinned. That can leave one cell's modulus a fifth too high. The moduli are Voigt's averages, an upper bound. Neighbours are counted within 1.32 times the cation's usual distance to its three nearest anions, and their means are over the cations. The mean bond length averages each kind of bond's median. The formation energy is from the elements' crystals and molecules, whose runs had their own cutoff and k-meshes, with no correction. The electrons' responses are plain r²SCAN's. The spectrum is of independent electrons on a finer mesh, with the empty bands raised by HSE06's shift. Tauc's line is fitted where α is 30,000 to 200,000 per cm, and no gap is given where it ends well below the cells' lowest transitions. The index is at 633 nm, from ε∞ in a finite field, with that spectrum's dispersion.", "check_against_measurements": {"summary": "Against measurements on dense films and bulk glasses of oxides and oxynitrides, this method's mean error, and its root-mean-square error in a change, were: density 1% low and 5% (45 cases); Young's modulus 18% low and 21% (29 cases); index 1% high and 3% (34 cases); dielectric constant κ 3% low and 37% (76 cases); Tauc gap 13% low and 23% (31 cases, and 1 with no value). Over amorphous materials of all sorts, they were 1% high and 2% for 50 bond lengths, and 1% high and 13% for 53 coordination numbers. No formation energy or thermal conductivity was compared.", "properties": {"density": {"bar": "met", "least_change_taken_as_resolved": "12%"}, "Young's modulus": {"bar": "missed, with an error in a change of 21% (23% among films), against a bar of 11% and 64% for predicting no change", "least_change_taken_as_resolved": "26%"}, "refractive index": {"bar": "missed, with an error in a change of 4.1% among films, against a bar of 3.5% and 19% for predicting no change", "least_change_taken_as_resolved": "7%"}, "dielectric constant κ": {"bar": "missed, with an error in a change of 37% (45% among films), against a bar of 15% and 90% for predicting no change", "least_change_taken_as_resolved": "57%"}, "Tauc gap": {"bar": "missed, with an error in a change of 23%, against a bar of 9% and 39% for predicting no change", "least_change_taken_as_resolved": "26%"}, "mean bond length": {"bar": "missed, with an error in a change of 2.7% among films, against a bar of 2% and 22% for predicting no change", "least_change_taken_as_resolved": "4%"}, "mean coordination number": {"bar": "missed, with an error in a change of 13% (15% among films), against a bar of 10% and 69% for predicting no change", "least_change_taken_as_resolved": "17%"}}}, "atoms_in_the_cell": {"Al": 11, "Hf": 11, "La": 11, "O": 64, "Y": 6}, "density_g_per_cm3": 6.225, "youngs_modulus_gpa": 109.812, "mean_coordination": 5.846, "mean_bond_length_angstrom": 2.2, "formation_energy_ev_per_atom": -3.633, "static_dielectric_constant": 17.872, "refractive_index": 1.949, "tauc_gap_ev": 5.643, "bulk_modulus_gpa": 85.097, "shear_modulus_gpa": 42.731, "electronic_dielectric_constant": 3.701, "hse06_gap_between_levels_at_gamma_ev": 5.057, "failures": [], "structure_from_the_learned_potential": {"cubic_cell_side_angstrom": 11.274, "positions_angstrom": {"Al": [[3.26, 8.432, 9.879], [9.052, 6.939, 9.708], [9.117, 4.147, 7.951], [9.206, 10.287, 1.482], [7.681, 4.029, 4.818], [1.128, 3.411, 0.952], [0.668, 4.656, 6.828], [0.789, 6.228, 10.199], [7.598, 1.683, 9.864], [10.426, 1.283, 11.173], [2.208, 3.049, 5.483]], "Hf": [[4.877, 0.494, 9.385], [1.681, 11.158, 9.371], [2.971, 8.79, 3.897], [3.163, 5.696, 7.647], [5.857, 6.842, 9.757], [1.294, 11.026, 5.303], [4.456, 7.163, 1.537], [9.977, 9.597, 9.869], [4.968, 5.205, 4.427], [10.261, 7.887, 3.983], [9.206, 10.905, 4.616]], "La": [[5.889, 3.697, 7.729], [5.024, 1.137, 4.866], [0.89, 8.842, 1.1], [7.917, 5.818, 1.785], [4.771, 3.625, 0.672], [6.357, 9.205, 3.766], [7.924, 6.88, 6.566], [7.397, 1.611, 2.204], [10.361, 1.318, 7.427], [1.721, 5.65, 3.687], [0.465, 8.127, 6.95]], "O": [[6.462, 8.714, 6.36], [0.587, 9.424, 9.191], [8.713, 3.223, 3.697], [1.004, 7.894, 4.074], [4.243, 7.181, 4.297], [10.129, 6.952, 5.845], [9.243, 5.742, 8.51], [4.38, 5.283, 2.465], [1.152, 5.678, 8.543], [10.597, 7.201, 10.535], [10.771, 3.666, 7.712], [0.585, 3.775, 5.198], [4.872, 1.504, 2.563], [2.522, 7.471, 2.15], [6.059, 3.347, 5.13], [5.017, 5.829, 0.028], [7.437, 10.497, 1.768], [4.898, 11.201, 0.006], [5.392, 0.014, 7.428], [9.024, 8.368, 8.518], [6.941, 0.035, 9.656], [1.665, 6.071, 6.188], [4.271, 9.334, 2.296], [9.93, 6.317, 2.868], [10.235, 9.19, 2.406], [4.434, 10.09, 4.847], [8.556, 8.936, 4.519], [1.989, 7.467, 10.601], [9.37, 11.135, 8.909], [3.35, 3.99, 4.58], [2.065, 10.541, 0.047], [0.907, 4.664, 11.003], [0.326, 1.462, 9.775], [2.331, 9.251, 5.945], [3.095, 1.389, 9.104], [8.689, 1.638, 11.206], [8.251, 2.752, 8.601], [7.64, 6.623, 10.692], [11.078, 2.278, 1.146], [8.612, 0.227, 6.397], [10.927, 0.987, 4.998], [3.858, 4.458, 9.046], [8.219, 4.34, 6.444], [2.201, 3.649, 7.171], [8.686, 9.138, 0.041], [7.119, 0.19, 4.246], [6.912, 3.8, 1.423], [6.514, 5.738, 8.282], [1.089, 3.854, 2.6], [3.827, 7.436, 8.456], [1.938, 10.502, 3.319], [4.582, 8.263, 11.023], [4.685, 5.415, 6.441], [5.862, 2.326, 9.801], [7.036, 5.63, 4.274], [9.494, 0.508, 2.753], [1.111, 0.09, 7.344], [6.313, 8.705, 9.163], [2.593, 2.676, 0.317], [3.434, 10.001, 9.001], [10.867, 9.751, 5.402], [6.377, 7.62, 1.923], [10.526, 10.823, 0.275], [2.552, 1.376, 5.221]], "Y": [[7.489, 10.199, 7.809], [1.936, 3.259, 9.423], [4.442, 9.295, 6.966], [10.733, 2.527, 3.402], [6.481, 9.594, 0.038], [3.468, 0.061, 1.618]]}}, "structure_relaxed_by_dft": {"cubic_cell_side_angstrom": 11.255, "positions_angstrom": {"Al": [[3.227, 8.448, 9.87], [8.991, 6.974, 9.735], [9.101, 4.151, 7.979], [9.201, 10.248, 1.468], [7.674, 4.003, 4.835], [1.116, 3.413, 0.935], [0.643, 4.69, 6.798], [0.774, 6.251, 10.171], [7.577, 1.671, 9.844], [10.396, 1.288, 11.144], [2.187, 3.051, 5.471]], "Hf": [[4.868, 0.473, 9.356], [1.691, 11.165, 9.331], [2.984, 8.775, 3.908], [3.163, 5.678, 7.607], [5.782, 6.843, 9.727], [1.28, 11.005, 5.29], [4.439, 7.144, 1.532], [9.999, 9.583, 9.843], [4.972, 5.19, 4.418], [10.27, 7.859, 4.002], [9.179, 10.883, 4.61]], "La": [[5.894, 3.683, 7.722], [5.004, 1.124, 4.887], [0.917, 8.854, 1.121], [7.938, 5.772, 1.796], [4.735, 3.62, 0.651], [6.352, 9.16, 3.756], [7.917, 6.858, 6.571], [7.375, 1.579, 2.208], [10.339, 1.349, 7.396], [1.736, 5.63, 3.654], [0.518, 8.101, 6.946]], "O": [[6.484, 8.692, 6.324], [0.629, 9.401, 9.152], [8.684, 3.164, 3.714], [1.021, 7.873, 4.101], [4.251, 7.175, 4.299], [10.141, 6.914, 5.873], [9.172, 5.724, 8.591], [4.299, 5.27, 2.473], [1.134, 5.75, 8.495], [10.568, 7.233, 10.514], [10.76, 3.697, 7.718], [0.562, 3.773, 5.184], [4.899, 1.493, 2.56], [2.512, 7.466, 2.166], [6.051, 3.326, 5.14], [4.925, 5.819, 0.004], [7.431, 10.431, 1.775], [4.907, 11.176, 0.006], [5.392, 0.043, 7.391], [8.987, 8.367, 8.506], [6.93, 0.024, 9.63], [1.698, 6.059, 6.137], [4.277, 9.301, 2.286], [9.975, 6.245, 2.918], [10.212, 9.109, 2.371], [4.441, 10.08, 4.833], [8.555, 8.903, 4.508], [1.979, 7.467, 10.614], [9.383, 11.121, 8.88], [3.363, 3.978, 4.609], [2.084, 10.532, 0.024], [0.918, 4.681, 10.971], [0.321, 1.463, 9.753], [2.349, 9.261, 5.935], [3.101, 1.405, 9.067], [8.649, 1.604, 11.2], [8.252, 2.732, 8.596], [7.551, 6.714, 10.701], [10.986, 2.356, 1.111], [8.604, 0.233, 6.394], [10.892, 0.981, 4.984], [3.856, 4.441, 9.013], [8.205, 4.33, 6.464], [2.176, 3.669, 7.151], [8.676, 9.141, 0.005], [7.116, 0.183, 4.25], [6.876, 3.792, 1.433], [6.49, 5.725, 8.291], [1.15, 3.781, 2.604], [3.771, 7.429, 8.446], [1.941, 10.477, 3.303], [4.558, 8.262, 11.008], [4.714, 5.442, 6.421], [5.854, 2.321, 9.792], [7.046, 5.598, 4.265], [9.498, 0.466, 2.73], [1.097, 0.103, 7.322], [6.212, 8.715, 9.08], [2.57, 2.648, 0.306], [3.448, 10.006, 8.978], [10.852, 9.719, 5.368], [6.363, 7.551, 1.944], [10.524, 10.81, 0.276], [2.532, 1.376, 5.203]], "Y": [[7.501, 10.18, 7.794], [1.933, 3.264, 9.39], [4.475, 9.261, 6.964], [10.72, 2.528, 3.387], [6.472, 9.55, 0.03], [3.483, 0.064, 1.615]]}}, "run_times": ["melt and quench on the learned potential PET-MAD-S 1.6 (with VASP's single points, to correct its pressure), 6 runs (98 to 103 atoms): 7,293 to 8,523 s each on 4 vCPUs (AMD EPYC).", "r²SCAN+rVV10 relaxation in VASP, 6 runs (98 to 103 atoms): 400 to 945 s each on 16 vCPUs (AMD EPYC, Intel Xeon).", "r²SCAN response to a field in VASP, 4 runs (100 to 103 atoms): 1,163 to 4,475 s each on 16 vCPUs (AMD EPYC, Intel Xeon).", "r²SCAN+rVV10 force constants in VASP, 4 runs (100 to 103 atoms): 580 to 1,592 s each on 16 vCPUs (AMD EPYC).", "r²SCAN+rVV10 elastic constants in VASP, 6 runs (98 to 103 atoms): 1,276 to 3,318 s each on 16 vCPUs (AMD EPYC, Intel Xeon).", "HSE06 levels in VASP, 4 runs (100 to 103 atoms): 330 to 395 s each on 16 vCPUs (AMD EPYC, Intel Xeon).", "r²SCAN optical spectrum in VASP, 4 runs (100 to 103 atoms): 785 to 1,148 s each on 16 vCPUs (AMD EPYC, Intel Xeon)."]}